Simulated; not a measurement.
{"formula": "Ba2LuBiO6", "space_group": "R-3", "property": "infrared spectrum", "method": {"name": "r²SCAN, from the harmonic vibrations at Γ and the Born charges", "program": "dft", "known_error": "In our tests of r²SCAN on 200 measured infrared and Raman lines of 41 crystals, half of the frequencies were within 1.6% and nine in ten within 7%, soft ones worst, but no intensity was compared with a measurement."}, "notes": ["By symmetry, the optical modes are 4Ag + 4Eg, seen in Raman spectra alone; and 5Au + 5Eu, seen in infrared spectra alone.", "Only a few kinds of bond are examined in naming a mode's motion, so it may also stretch others.", "The lines are at their harmonic, transverse frequencies. Stability away from Γ wasn't calculated. Intensities are areas, averaged over directions and for a mole of the formula as it's written. A relative one has the largest as 100, and is null where symmetry forbids the line. Brackets give the direction of the field that is absorbed. Only the main shares of the kinetic energy are given.", "The values leave out spin–orbit coupling.", "The remaining notes are on the crystal's structure and ground state.", "The gap in r²SCAN is typically 20 to 30% too narrow, by our tests."], "caution": "Some of these results are doubtful; see the notes after them.", "structure": {"cell": {"a": 6.038, "c": 14.723}, "sites": [["Ba", "6c", 0, 0, 0.2502], ["Lu", "3a", 0, 0, 0], ["Bi", "3b", 0, 0, 0.5], ["O", "18f", 0.007, 0.4683, 0.2486]], "relaxed_in": "r²SCAN", "starting_structure": "a calculated one from the Materials Project"}, "values": {"infrared_active_lines": 10, "strongest_line_cm-1": 555, "its_intensity_km_per_mol": 2129, "total_intensity_km_per_mol": 8192, "highest_polar_longitudinal_frequency_cm-1": 647, "lines": [{"frequency_cm-1": 20, "symmetry": "Eg", "relative_intensity": null, "raman_active": true, "kinetic_energy": "O 96%"}, {"frequency_cm-1": 94, "symmetry": "Ag", "relative_intensity": null, "raman_active": true, "kinetic_energy": "Ba 99%"}, {"frequency_cm-1": 95, "symmetry": "Au (∥ c)", "relative_intensity": 15, "raman_active": false, "kinetic_energy": "Ba 62%, O 16%, Bi 15%"}, {"frequency_cm-1": 106, "symmetry": "Eg", "relative_intensity": null, "raman_active": true, "kinetic_energy": "Ba 95%"}, {"frequency_cm-1": 108, "symmetry": "Eu (⊥ c)", "relative_intensity": 21, "raman_active": false, "kinetic_energy": "Ba 63%, Bi 16%"}, {"frequency_cm-1": 123, "symmetry": "Ag", "relative_intensity": null, "raman_active": true, "kinetic_energy": "O 100%"}, {"frequency_cm-1": 172, "symmetry": "Au (∥ c)", "relative_intensity": 21, "raman_active": false, "kinetic_energy": "Lu 66%, O 22%"}, {"frequency_cm-1": 173, "symmetry": "Eu (⊥ c)", "relative_intensity": 43, "raman_active": false, "kinetic_energy": "Lu 62%, O 23%"}, {"frequency_cm-1": 199, "symmetry": "Eu (⊥ c)", "relative_intensity": 0, "raman_active": false, "kinetic_energy": "O 94%"}, {"frequency_cm-1": 234, "symmetry": "Au (∥ c)", "relative_intensity": 13, "raman_active": false, "kinetic_energy": "O 90%"}, {"frequency_cm-1": 240, "symmetry": "Au (∥ c)", "relative_intensity": 25, "raman_active": false, "kinetic_energy": "O 62%, Bi 34%"}, {"frequency_cm-1": 250, "symmetry": "Eu (⊥ c)", "relative_intensity": 95, "raman_active": false, "kinetic_energy": "O 62%, Bi 35%"}, {"frequency_cm-1": 322, "symmetry": "Ag", "relative_intensity": null, "raman_active": true, "kinetic_energy": "O 99%"}, {"frequency_cm-1": 335, "symmetry": "Eg", "relative_intensity": null, "raman_active": true, "kinetic_energy": "O 99%"}, {"frequency_cm-1": 536, "symmetry": "Eg", "relative_intensity": null, "raman_active": true, "kinetic_energy": "O 100%", "motion": "stretches Bi–O and Lu–O"}, {"frequency_cm-1": 549, "symmetry": "Au (∥ c)", "relative_intensity": 52, "raman_active": false, "kinetic_energy": "O 96%", "motion": "stretches Bi–O and Lu–O"}, {"frequency_cm-1": 555, "symmetry": "Eu (⊥ c)", "relative_intensity": 100, "raman_active": false, "kinetic_energy": "O 97%", "motion": "stretches Bi–O and Lu–O"}, {"frequency_cm-1": 687, "symmetry": "Ag", "relative_intensity": null, "raman_active": true, "kinetic_energy": "O 100%", "motion": "stretches Bi–O and Lu–O"}]}, "ground_state": {"method": "r²SCAN", "program": "dft", "energy_above_hull_meV_per_atom": 0, "magnetic_order": "none"}, "notes_on_the_results": {"notes": ["The second strongest line, at 250 cm⁻¹, is 95% as strong as the strongest, so a small error could make them change places.", "The Born charges, as means over directions and each element's atoms, are 2.71 for Ba, 4.47 for Lu, 4.87 for Bi and −2.46 for O. A line's dipole needn't follow from the mean Born charges, since their principal values run from −3.49 to −1.91 for O.", "The lowest vibration at Γ, at 20 cm⁻¹, is too near zero to tell whether the crystal would distort."]}, "run_times": {"this_property": ["r²SCAN DFPT Γ-point phonons, permittivity and Born charges with their ground state (10 atoms, 98 k-points, further k-points of its own for the field's response): 36 s on 16 vCPUs (AMD EPYC)."]}}